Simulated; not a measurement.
{"formula": "Ti6IrN4", "space_group": "Cmcm", "property": "electric field gradients and quadrupole couplings", "method": {"name": "r²SCAN", "program": "dft", "known_error": "These runs use's own PAW data, which differ from the ground state's."}, "notes": ["The gradients are for atoms at rest. Vzz is the tensor's principal value of largest size. A coupling is the size of eQVzz/h, for the isotope's tabulated quadrupole moment Q (Stone, IAEA, INDC(NDS)-0833, 2021). A site's number counts its element's sites in the structure's order.", "Spin–orbit coupling is left out, which can move the gradients at and beside Ir. In our tests it moved some heavy elements' by next to nothing, and Bi's in Bi₂Se₃ by over half."], "caution": "Some of these results are doubtful; see the notes after them.", "values": {"sites": {"Ti1": {"Vzz_1e21_V_per_m2": -2.5, "asymmetry": 0.13, "isotope": "49Ti", "quadrupole_coupling_size_MHz": 14.9, "highest_NQR_line_MHz": 3.19}, "Ti2": {"Vzz_1e21_V_per_m2": -1.42, "asymmetry": 0.27, "isotope": "49Ti", "quadrupole_coupling_size_MHz": 8.46, "highest_NQR_line_MHz": 1.8}, "Ti3": {"Vzz_1e21_V_per_m2": -0.84, "asymmetry": 0.29, "isotope": "49Ti", "quadrupole_coupling_size_MHz": 5.0, "highest_NQR_line_MHz": 1.06}, "Ti4": {"Vzz_1e21_V_per_m2": -1.23, "asymmetry": 0.89, "isotope": "49Ti", "quadrupole_coupling_size_MHz": 7.36, "highest_NQR_line_MHz": 1.44}, "Ir": {"Vzz_1e21_V_per_m2": 21.4, "asymmetry": 0.89, "Vzz_axis": "along a", "isotope": "191Ir", "quadrupole_coupling_size_MHz": 422, "highest_NQR_line_MHz": 237}, "N1": {"Vzz_1e21_V_per_m2": 0.28, "asymmetry": 0.64, "isotope": "14N", "quadrupole_coupling_size_MHz": 0.138, "highest_NQR_line_MHz": 0.126}, "N2": {"Vzz_1e21_V_per_m2": -0.81, "asymmetry": 0.24, "isotope": "14N", "quadrupole_coupling_size_MHz": 0.399, "highest_NQR_line_MHz": 0.323}}}, "structure": {"cell": {"a": 3.01, "b": 10.301, "c": 16.036}, "sites": [["Ti", "4a", 0, 0, 0], ["Ti", "4c", 0, 0.1411, 0.25], ["Ti", "8f", 0, 0.2778, 0.5787], ["Ti", "8f", 0, 0.4613, 0.1481], ["Ir", "4c", 0, 0.834, 0.25], ["N", "8f", 0, 0.093, 0.1195], ["N", "8f", 0, 0.3623, 0.039]], "relaxed_in": "r²SCAN", "starting_structure": "a calculated one from the Alexandria database"}, "ground_state": {"method": "r²SCAN", "program": "dft", "energy_above_hull_meV_per_atom": 29, "magnetic_order": "none"}, "notes_on_the_results": {"notes": ["By Löwdin's projections in the DFT code, Ir's d orbitals hold 7.98 electrons, and dxy + dx²−y² − (dxz + dyz)/2 − dz² is +0.11, with z along the axis of Vzz. These counts move charge from anions to cations, so they compare only between sites with like neighbours, and to about 0.03 electron. A positive imbalance makes Vzz more positive, but uneven p orbitals, which aren't counted, often outweigh it.", "The gradient at Ir is less sure than the known error says.", "At Ti1, Ti2, Ti3, Ti4, N1 and N2, a coarser mesh of k-points may change the gradient by up to a quarter, or by 0.04 × 10²¹ V/m² where it is small.", "Where the asymmetry is near 1, Vzz's sign and axis say little."]}, "run_times": {"this_property": ["r²SCAN single point with electric field gradients (22 atoms, 768 k-points): 5.7 min on 4 vCPUs (Intel Xeon).", "r²SCAN single point with electric field gradients on a coarser k-mesh as a check (22 atoms, 384 k-points): 1.7 min on 4 vCPUs (Intel Xeon).", "r²SCAN single point (22 atoms, 384 k-points): 25 s on 16 vCPUs (AMD EPYC).", "Together these used 36 vCPU-minutes."]}}